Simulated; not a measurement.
{"material": "perovskite SrHfO₃ with 1 La for Sr and 1 Na for Sr in 8 formula units, in the lowest arrangement found, stress-free", "wanted": "its permittivity, soft modes and gap, as a capacitor's dielectric", "series": ["perovskite SrMO₃ with 1 La for Sr and 1 Na for Sr in 8 formula units, in the lowest arrangement found, stress-free: M changes", "perovskite SrHfO₃ with 1 La for Sr in 8 formula units, made neutral, in the lowest arrangement found, stress-free: what makes it neutral changes", "perovskite SrHfO₃ with 1 La for Sr and 1 M for Sr in 8 formula units, in the lowest arrangement found, stress-free: M changes", "perovskite SrHfO₃ with 1 M for Sr and 1 Na for Sr in 8 formula units, in the lowest arrangement found, stress-free: M changes", "perovskite AHfO₃ with 1 La for A and 1 Na for A in 8 formula units, in the lowest arrangement found, stress-free: A changes"], "method": "Plane-wave PAW DFT in VASP 6.6.1 (a patched build, r10 and r13), at 0 K and without spin, in a neutral periodic cell, Sr₆LaNaHf₈O₂₄. It has a cutoff of 600 eV, mostly the GW potentials, a correction for Pulay stress, and 8 k-points, moved a quarter of a step off Γ. The learned potential PET-MAD relaxed all 3 distinct arrangements of the added and missing atoms. It then searched for distortions from 40 shaken starts, and PBEsol relaxed its lowest 3 minima and went on from the lowest. Each functional relaxed the atoms and the lattice itself, and went on downhill wherever a vibration at Γ was unstable, alone or with a strain, whose stiffness was taken from the learned potential. So only distortions with this cell's period were tried. Force constants are by central differences: along all 117 directions in PBEsol, and along the soft and polar ones (28 in r²SCAN+rVV10 and 20 in the LDA) in the others, with PBEsol's between the rest. Optical permittivities and Born charges are by perturbation theory, which VASP doesn't have for meta-GGAs. So each permittivity that is labelled r²SCAN+rVV10 has that functional's structure and forces, but PBEsol's optical part and Born charges on that structure. For fields of 1 MV/cm, the atoms are relaxed at fixed strain under the field's forces on their zero-field Born charges, with the symmetry that the field leaves. Gaps are on a finer mesh through Γ. A hybrid's is for the r²SCAN+rVV10 structure, as PBEsol's gap there plus the hybrid's change from it on a coarse mesh. The dielectric-dependent hybrid is PBE0 with its share of exact exchange set to 1 over PBEsol's mean optical permittivity there. In r²SCAN+rVV10 the force on an atom of Na has a numerical ripple as it crosses the real-space grid. That was measured by sliding the whole crystal rigidly, at one k-point, and taken off the force constants, though some of it remains in the structure and in the values in a field. ", "definitions": "Permittivities are relative and at fixed strain, for one domain with classical ions at 0 K, and have no part from moving walls, hopping defects or carriers. a, b and c are the conventional axes of the ideal perovskite structure, as this cell deforms them. Where it shears them, values along a, b and c are along the three perpendicular directions that lie nearest to them. A mean is a third of the trace. A numerical range is for every force constant being 0.1 eV/Å² stiffer or softer, and a permittivity is given as over a value where a direction that carries a dipole is too flat to resolve. The permittivity between two fields is the change in electric displacement over the change in field, each applied to the relaxed cell. An axis's soft mode is the lowest transverse vibration that gives at least a tenth of the ions' permittivity along it, or else the one that gives most. Where several give about a tenth, a slight change in the forces can change which that is. A negative frequency is an imaginary one. A polar distortion is one that allows a polarisation which the ions on their ideal sites wouldn't, and may be only a dopant's off-centring. Shifts are from the nearest ideal sites, less the anions' mean shift. Their polarisation has no part from the electrons, and includes that of the atoms that move around a dopant or vacancy, which isn't ferroelectricity. Space groups hold within 0.012 Å, and coordinations are Hoppe's effective ones. A cell's framework is the bonds of the cations on Hf's sites, up to 1.3 times each one's mean length. The cell counts as its phase while it keeps most of the ideal framework's bonds, gains few others, and keeps roughly its shape, so it may be tilted, distorted, or rebuilt around a dopant.", "known_errors": ["Against measurements, where the first method is judged by marks that were set beforehand. In these checks alone, a cell with any polar distortion counts as having a 1/ε of 0, since none of the measured crystals is ferroelectric.", "1/ε of zirconates, hafnates, scandates and like perovskites at room temperature, in r²SCAN+rVV10, PBEsol and the LDA: 22 values are off by a mean 10%, 13% and 11%, or with signs −2.5%, −8% and −2.3% (mark 20%). That passes.", "1/ε between undoped oxides or their axes, in r²SCAN+rVV10, PBEsol and the LDA: 20 changes are off by 23%, 24% and 26% of their mean size (mark 50%); the sign is right in 20, 20 and 20 of 20 (mark 80%). That passes. Scored again afterwards, with each polar cell's own permittivity: 20 changes are off by 24%, 26% and 26% of their mean size; the sign is right in 20, 19 and 20 of 20.", "1/ε with doping or alloying, in rutile, perovskites and MgO, where Al in rutile has only a sign, in r²SCAN+rVV10, PBEsol and the LDA: 7 changes are off by 132%, 122% and 136% of their mean size (mark 50%); the sign is right in 8, 5 and 7 of 10 (mark 80%). That misses. Scored again afterwards, with each polar cell's own permittivity: 7 changes are off by 62%, 72% and 63% of their mean size; the sign is right in 8, 6 and 7 of 10.", "The permittivity in a field has no check against measurements for such oxides.", "Undoped oxides' soft modes at room temperature, in r²SCAN+rVV10, PBEsol and the LDA: 11 values are off by a mean 17%, 27% and 15%, or with signs −14%, −27% and −9% (mark 15%). That misses.", "Undoped oxides' lattice constants at room temperature, in r²SCAN+rVV10, PBEsol and the LDA: 12 values are off by a mean 0.2%, 0.3% and 1.2%, or with signs −0.2%, −0.3% and −1.2% (mark 0.5%). That passes.", "Undoped oxides' optical permittivity, which for the first method is PBEsol's on its structure, in r²SCAN+rVV10, PBEsol and the LDA: 7 values are off by a mean 15%, 16% and 15%, or with signs 15%, 16% and 15% (mark 10%). That misses.", "Undoped oxides' gaps, mostly optical ones, in HSE06, the dielectric-dependent hybrid, r²SCAN+rVV10, PBEsol and the LDA: 18 values are off by a mean 8%, 6%, 29%, 42% and 40%, or with signs −2.6%, 3.0%, −29%, −42% and −40% (mark 10%); 11 changes are off by 38%, 20%, 38%, 48% and 43% of their mean size (mark 50%); the sign is right in 10, 11, 10, 9 and 10 of 11 (mark 80%). That passes.", "A ferroelectric cell's permittivity is that of one frozen domain. So a dopant or strain that makes it more polar can lower it here, and yet raise it at room temperature, by bringing the Curie point nearer. No such permittivity has a check against measurements.", "A finer k-mesh moved a soft mode's force constant by up to 0.1 eV/Å² in rutile, anatase and SrTiO₃, which is about 3% of a permittivity of 100, and 30% of one of 1,000. Equivalent axes can differ by as much. Four cases were repeated whole on finer meshes, which moved their gaps by under 1%.", "In the first 63 repeats in Quantum ESPRESSO, with other potentials, PBEsol's 1/ε differed by a median 3%. Soft crystals differed more: KTaO₃'s permittivity was about 330 here and 2,500 there, and BaO's 109 and 75.", "A doped cell is one arrangement, and not an average over them. So the arrangement, and the cell's shape, can decide the sign of a change, and of a trend with the share.", "The learned potential slightly favours polar forms. Of the first 135 cells that were searched again from another seed, two ended lower, by 1 and 4 meV per formula unit. "], "static_permittivity_along_a_b_c": {"r²SCAN+rVV10": [28.3, 27.9, 27.4], "PBEsol": [29.9, 30.2, 29.8], "LDA": [28.7, 28.4, 27.8]}, "mean_static_permittivity": {"r²SCAN+rVV10": 27.9, "PBEsol": 30.0, "LDA": 28.3}, "principal_static_permittivities": {"r²SCAN+rVV10": [25.2, 27.4, 30.9], "PBEsol": [27.3, 29.8, 32.8], "LDA": [25.5, 27.8, 31.5]}, "optical_permittivity_along_a_b_c": {"PBEsol on the r²SCAN+rVV10 structure": [4.46, 4.48, 4.45], "PBEsol": [4.47, 4.47, 4.44], "LDA": [4.49, 4.5, 4.46]}, "along b (the most polarisable axis in PBEsol)": {"static_permittivity's_numerical_range": {"r²SCAN+rVV10": [27.1, 28.8], "PBEsol": [29.2, 31.4], "LDA": [27.5, 29.5]}, "permittivity_between_fields_of_±1_MV_per_cm": {"r²SCAN+rVV10": 27.9, "PBEsol": 30.2, "LDA": 28.3}, "polarisation_gained_in_each_field_uC_per_cm2": {"r²SCAN+rVV10": [2.43, 2.33], "PBEsol": [2.59, 2.57], "LDA": [2.43, 2.41]}, "energy_stored_in_each_field_J_per_cm3": {"r²SCAN+rVV10": [1.2, 1.17], "PBEsol": [1.3, 1.28], "LDA": [1.21, 1.2]}}, "soft_mode_along_a_b_c_per_cm": {"r²SCAN+rVV10": [84, 222, 134], "PBEsol": [83, 196, 127], "LDA": [80, 200, 133]}, "its_share_of_the_ions'_permittivity": {"r²SCAN+rVV10": [0.14, 0.09, 0.15], "PBEsol": [0.13, 0.12, 0.16], "LDA": [0.14, 0.11, 0.15]}, "the_cell's_lowest_and_highest_optical_vibration_per_cm": {"PBEsol": [65, 808]}, "gap_eV": {"r²SCAN+rVV10": 4.84, "PBEsol": 4.26, "LDA": 4.23, "HSE06": 5.94, "dielectric-dependent hybrid": 6.45}, "dielectric-dependent_hybrid's_share_of_exact_exchange": 0.224, "space_group": {"r²SCAN+rVV10": "Pm, with a polar distortion", "PBEsol": "Pm, with a polar distortion", "LDA": "Pm, with a polar distortion"}, "a_b_c_A": {"r²SCAN+rVV10": [4.066, 4.066, 4.064], "PBEsol": [4.066, 4.062, 4.06], "LDA": [4.031, 4.028, 4.026]}, "angles_deg": {"r²SCAN+rVV10": [90.0, 90.0, 90.4], "PBEsol": [90.0, 90.0, 90.5], "LDA": [90.0, 90.0, 90.6]}, "volume_per_formula_unit_A3": {"r²SCAN+rVV10": 67.19, "PBEsol": 67.04, "LDA": 65.36}, "mean_polar_shift_of_Hf_along_a_b_c_A": {"r²SCAN+rVV10": [-0.018, 0.008, 0.0], "PBEsol": [-0.021, 0.009, 0.0], "LDA": [-0.023, 0.01, 0.0]}, "polarisation_of_the_ions'_shifts_by_formal_charges_uC_per_cm2": {"r²SCAN+rVV10": 4.5, "PBEsol": 5.3, "LDA": 5.7}, "mean_angle_at_the_anions_that_join_octahedra_deg": {"r²SCAN+rVV10": 156.0, "PBEsol": 155.2, "LDA": 154.4}, "what_explains_them_in_r²SCAN+rVV10": {"by_element": {"Sr": {"mean_bond_A": 2.667, "shortest_bond_A": 2.489, "coordination": 8.1, "largest_shift_A": 0.21, "mean_PBEsol_born_charge_along_a_b_c_e": [2.55, 2.48, 2.48]}, "La": {"mean_bond_A": 2.573, "shortest_bond_A": 2.428, "coordination": 7.6, "largest_shift_A": 0.21, "mean_PBEsol_born_charge_along_a_b_c_e": [3.82, 4.32, 3.94]}, "Na": {"mean_bond_A": 2.658, "shortest_bond_A": 2.458, "coordination": 6.5, "largest_shift_A": 0.02, "mean_PBEsol_born_charge_along_a_b_c_e": [1.15, 1.24, 1.18]}, "Hf": {"mean_bond_A": 2.077, "shortest_bond_A": 2.047, "coordination": 6.0, "largest_shift_A": 0.05, "mean_PBEsol_born_charge_along_a_b_c_e": [5.65, 5.69, 5.68]}, "O": {"largest_shift_A": 0.5, "mean_PBEsol_born_charge_along_a_b_c_e": [-2.73, -2.75, -2.73]}}, "framework's_bonds": {"ideal": 48, "lost": 0, "new": 0}, "valence_edge": {"over_the_mean_potential_at_the_oxygen_cores_eV": 121.52, "elements'_shares": {"O": 0.94}}, "conduction_edge": {"over_the_mean_potential_at_the_oxygen_cores_eV": 126.35, "elements'_shares": {"Hf": 0.78, "Sr": 0.09, "O": 0.07, "La": 0.05}}}, "changes": {"from": "perovskite SrHfO₃, stress-free", "1000 over the mean static permittivity": {"r²SCAN+rVV10": -0.5, "PBEsol": 0.1, "LDA": -0.6, "methods_agree_on_the_sign": "too close to tell"}, "the permittivity between fields of ±1 MV/cm along the most polarisable axis": {"r²SCAN+rVV10": -0.2, "PBEsol": -1.2, "LDA": -0.9, "methods_agree_on_the_sign": "too close to tell"}, "the gap, in eV": {"r²SCAN+rVV10": 0.06, "PBEsol": 0.08, "LDA": 0.09, "HSE06": 0.08, "dielectric-dependent hybrid": 0.06, "methods_agree_on_the_sign": "yes"}}, "r²SCAN+rVV10_structure": {"cell_A": [[8.133, -0.028, 0.0], [-0.028, 8.131, 0.0], [0.0, 0.0, 8.128]], "fractional_positions": {"Sr": "0.0145 0.9920 0.0000; 0.0104 0.4812 0.0000; 0.9868 0.5158 0.5000; 0.5107 0.9822 0.0000; 0.4907 0.0154 0.5000; 0.4802 0.5146 0.5000", "La": "0.9800 0.0130 0.5000", "Na": "0.4994 0.4989 0.0000", "Hf": "0.2529 0.2518 0.2477; 0.2529 0.2518 0.7523; 0.2504 0.7495 0.2480; 0.2504 0.7495 0.7520; 0.7467 0.2535 0.2476; 0.7467 0.2535 0.7524; 0.7469 0.7464 0.2475; 0.7469 0.7464 0.7525", "O": "0.2764 0.2934 0.0000; 0.0011 0.2115 0.2187; 0.2854 0.0003 0.2125; 0.2141 0.2000 0.5000; 0.0011 0.2115 0.7813; 0.2854 0.0003 0.7875; 0.1958 0.7263 0.0000; 0.9997 0.7918 0.2944; 0.2152 0.5001 0.2894; 0.2892 0.7801 0.5000; 0.9997 0.7918 0.7056; 0.2152 0.5001 0.7106; 0.7132 0.2186 0.0000; 0.5009 0.2782 0.2982; 0.7233 0.9994 0.2898; 0.8007 0.2664 0.5000; 0.5009 0.2782 0.7018; 0.7233 0.9994 0.7102; 0.7819 0.7915 0.0000; 0.4992 0.7173 0.2121; 0.7968 0.4998 0.2249; 0.7194 0.7115 0.5000; 0.4992 0.7173 0.7879; 0.7968 0.4998 0.7751"}}, "run_times": ["a search with the learned potential PET-MAD (40 atoms): 155 s on 16 vCPUs (Intel Xeon).", "PBEsol relaxation in VASP, 4 runs (40 atoms): 242 to 641 s each on 32 vCPUs (AMD EPYC, Intel Xeon).", "PBEsol forces on displaced atoms in VASP, 8 runs (40 atoms): 1,545 to 2,599 s each on 32 vCPUs (AMD EPYC, Intel Xeon).", "r²SCAN+rVV10 relaxation in VASP (40 atoms): 1,761 s on 32 vCPUs (AMD EPYC).", "PBEsol permittivity and Born charges by perturbation theory in VASP, 2 runs (40 atoms): 1,599 to 1,987 s each on 32 vCPUs (AMD EPYC, Intel Xeon).", "r²SCAN+rVV10 forces on displaced atoms in VASP, 10 runs (40 atoms): 609 to 1,357 s each on 32 vCPUs (AMD EPYC, Intel Xeon).", "r²SCAN+rVV10 forces on a crystal that slides across the grid in VASP, 3 runs (40 atoms): 304 to 2,410 s each on 16 vCPUs (AMD EPYC, Intel Xeon).", "r²SCAN+rVV10 relaxation under constant forces in VASP, 4 runs (40 atoms): 926 to 1,460 s each on 32 vCPUs (AMD EPYC).", "r²SCAN+rVV10 levels on a fine mesh in VASP (40 atoms): 837 s on 32 vCPUs (AMD EPYC).", "PBEsol relaxation under constant forces in VASP, 2 runs (40 atoms): 294 to 472 s each on 32 vCPUs (AMD EPYC, Intel Xeon).", "PBEsol levels on a fine mesh in VASP, 2 runs (40 atoms): 467 to 669 s each on 32 vCPUs (AMD EPYC).", "LDA relaxation in VASP (40 atoms): 401 s on 32 vCPUs (AMD EPYC).", "LDA forces on displaced atoms in VASP, 2 runs (40 atoms): 1,213 to 1,305 s each on 32 vCPUs (AMD EPYC).", "LDA permittivity and Born charges by perturbation theory in VASP (40 atoms): 1,707 s on 32 vCPUs (AMD EPYC).", "LDA relaxation under constant forces in VASP, 2 runs (40 atoms): 355 to 439 s each on 32 vCPUs (Intel Xeon).", "LDA levels on a fine mesh in VASP (40 atoms): 693 s on 32 vCPUs (AMD EPYC).", "HSE06 single point in VASP (40 atoms): 1,217 s on 32 vCPUs (Intel Xeon).", "dielectric-dependent hybrid single point in VASP (40 atoms): 1,152 s on 32 vCPUs (Intel Xeon)."]}